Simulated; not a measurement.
{"formula": "Rb4AgCl7", "space_group": "C2/m", "property": "band gap", "method": {"name": "HSE06, without phonons or spin–orbit coupling", "program": "dft", "known_error": "In our tests HSE06 closed several narrow gaps, of up to 0.3 eV, and an optical one of 0.75 eV. A zero can also be false where the real crystal has a lower symmetry."}, "notes": ["The calculation keeps the crystal's symmetry, so it could miss a gap that needs orbitals or charges to order, or atoms to pair."], "caution": "The crystal's structure or ground state is in some doubt; see the notes after the results.", "values": {"band_gap_eV": 0.0}, "structure": {"cell": {"a": 16.171, "b": 5.107, "c": 10.719, "beta": 118.73}, "sites": [["Rb", "4i", 0.2798, 0, 0.6963], ["Rb", "4i", 0.4483, 0, 0.2647], ["Ag", "2a", 0, 0, 0], ["Cl", "2b", 0, 0.5, 0], ["Cl", "4i", 0.0702, 0, 0.2508], ["Cl", "4i", 0.2405, 0, 0.9909], ["Cl", "4i", 0.3498, 0, 0.4539]], "relaxed_in": "r²SCAN+rVV10", "starting_structure": "a calculated one from the Alexandria database"}, "ground_state": {"method": "r²SCAN+rVV10", "program": "dft", "energy_above_hull_meV_per_atom": 77, "band_gap_eV": 0.0, "magnetic_order": "none"}, "notes_on_the_results": {"notes": ["The bands touch, cross or nearly do, so any gap is under 0.05 eV.", "The band edges aren't followed once the gap has closed, so how far the bands overlap or have crossed is unknown.", "The remaining notes are on the crystal's structure and ground state.", "The ground state's bands, in r²SCAN+rVV10, touch or overlap only slightly, and that functional can close a real gap."]}, "run_times": {"this_property": ["HSE06 single point with band energies, 3 runs (12 atoms, 54 k-points): from 34 s (bands at 8 k-points) to 41 s (bands at 3 k-points) on 32 vCPUs (Intel Xeon), summing to 1.9 min.", "HSE06 single point (12 atoms, 54 k-points): 27 s on 32 vCPUs (Intel Xeon).", "Together these used 74 vCPU-minutes."]}}